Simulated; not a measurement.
{"material": "amorphous B₀.₆Al₀.₄O₁.₅ on SiGe", "family": "amorphous insulators on silicon, germanium and other cubic channels", "design": {"channel": "SiGe", "host": "B", "guest": "Al", "share": 0.4, "nitrogen": 0}, "what": "one periodic stack of amorphous B₀.₆Al₀.₄O₁.₅ and SiGe(001), with two interfaces", "formula": "Al24B36Ge44O106Si44", "method": "A stack is periodic, with two abrupt interfaces on SiGe(001), and has no native oxide, interlayer, hydrogen or fixed charge. The insulator has just enough extra anions to take the electrons of the faces' cut bonds. The channel is an unstrained, ordered cell of eight atoms, and not a random alloy. The insulator was melted and quenched between the faces by the learned potential PET-MAD, with every mass set to 25 u, under restraints that keep the channel whole, its back bonds free of anions, the anions apart and the film unpolarised. Then r²SCAN relaxed it for up to about eight steps at one k-point, with the channel's inner planes held, and lined up the two sides by the potentials at their atoms. The insulator's edges are medians over 6 cells of the glass alone, which PET-MAD quenched and r²SCAN relaxed. They are from PBE0 with 1/ε∞ of exact exchange, in one snapshot of PET-MAD's zero-point and 300 K vibrations. The channel's edges are HSE06's at r²SCAN's lattice, with the valence edge raised as spin–orbit coupling raises r²SCAN's. The code is our DFT code, but for the channel's lattice and spin–orbit shift and the glass's ε∞, which are VASP's.", "check_against_measurements": {"summary": "This method failed its check, against internal photoemission from one group on 12 channels and photoemission from seven groups on silicon. Between channels, a change in the insulator's conduction edge over the channel's valence edge was 0.68 eV off (root mean square), where 0.5 was allowed and predicting no change gives 0.70. A change of insulator was 0.69 eV off for electrons, against 0.64, and 0.87 for holes, against 0.92. Without silica, both were about twice as far off as predicting no change. Against internal photoemission, the conduction edges of insulators other than silica lay 0.5 eV too low on silicon, on average, and 0.5 eV too high on germanium. Barriers for holes were 0.7 eV too high on average, and Al₂O₃'s and HfO₂'s on silicon 0.9 to 2.3 eV too high. Nine of the alloy channels weren't compared, SiGe among them. The channel's gap, which the barrier for electrons subtracts, is unchecked, as are the density, the permittivity and the bonds.", "properties": {}}, "caveats": ["The potential feels no long-range field, and it sets where the ions near the interface end up, and so the interface's dipole. Melting eight pairs again in r²SCAN moved their mean barriers by up to 0.7 eV, and the standard errors leave that out.", "A stack has a gap if r²SCAN gives it over 0.3 eV at its one k-point. The others are averaged in, and the mean is unsound if they are the majority.", "By our own rule, a cell is partly crystallised if its cations' strongest Bragg peak is over half a perfect crystal's. Glassy ones have 0.15 to 0.4 of it, and some lie between.", "The hybrid's gaps of these glasses can miss those of real films by about 2 eV either way. Silica's is 9.9 eV against a measured 8.9 (Afanas'ev and Stesmans, 2000)."], "this_stack": {"electron_barrier_ev": 2.557, "hole_barrier_ev": 5.382, "r2scan_gap_at_one_k_point_ev": 0.405}, "mean_of_all_stacks": {"electron_barrier_ev": 3.58, "hole_barrier_ev": 4.359, "percent_with_a_gap": 90.0}, "partly_crystallised": false, "strongest_bragg_peak_of_the_cations": 0.201, "mean_atom_of_the_channel_faces": {"bonds_to_insulator_anions": 1.938, "bonds_to_insulator_cations": 0.0, "bonds_along_the_face": 0.0, "share_with_under_four_bonds": 0.125}, "largest_force_left_ev_angstrom": 0.362, "quench_ps": 14.1, "structure_from_learned_potential": {"lattice_angstrom": [[11.106, 0.0, 0.0], [0.0, 11.106, 0.0], [0.0, 0.0, 32.953]], "sites_fractional": [["Si", 0.0221, 0.0438, 0.4376], ["Ge", 0.244, 0.234, 0.4223], ["Si", 0.9829, 0.467, 0.4306], ["Ge", 0.2511, 0.7734, 0.418], ["Si", 0.5176, 0.0079, 0.418], ["Ge", 0.7171, 0.2273, 0.4186], ["Si", 0.5412, 0.5216, 0.4244], ["Ge", 0.7457, 0.7411, 0.4239], ["Si", 0.1115, 0.3646, 0.3818], ["Ge", 0.3831, 0.1254, 0.3775], ["Si", 0.1161, 0.8924, 0.3773], ["Ge", 0.3856, 0.625, 0.3838], ["Si", 0.6224, 0.3811, 0.3762], ["Ge", 0.8886, 0.1159, 0.3826], ["Si", 0.622, 0.8658, 0.3786], ["Ge", 0.8923, 0.6212, 0.3846], ["Si", 0.9987, 0.2454, 0.3372], ["Ge", 0.2491, 0.0033, 0.3359], ["Si", 0.0061, 0.7506, 0.3387], ["Ge", 0.2449, 0.4996, 0.3416], ["Si", 0.5034, 0.2531, 0.3361], ["Ge", 0.7491, 0.9978, 0.3388], ["Si", 0.5015, 0.744, 0.337], ["Ge", 0.7561, 0.5063, 0.3382], ["Si", 0.1223, 0.125, 0.2949], ["Ge", 0.3778, 0.375, 0.2949], ["Si", 0.1223, 0.625, 0.2949], ["Ge", 0.3778, 0.875, 0.2949], ["Si", 0.6223, 0.125, 0.2949], ["Ge", 0.8778, 0.375, 0.2949], ["Si", 0.6223, 0.625, 0.2949], ["Ge", 0.8778, 0.875, 0.2949], ["Si", 0.0027, 0.0, 0.2528], ["Ge", 0.2472, 0.25, 0.2528], ["Si", 0.0027, 0.5, 0.2528], ["Ge", 0.2472, 0.75, 0.2528], ["Si", 0.5027, 0.0, 0.2528], ["Ge", 0.7472, 0.25, 0.2528], ["Si", 0.5027, 0.5, 0.2528], ["Ge", 0.7472, 0.75, 0.2528], ["Si", 0.1223, 0.375, 0.2106], ["Ge", 0.3778, 0.125, 0.2106], ["Si", 0.1223, 0.875, 0.2106], ["Ge", 0.3778, 0.625, 0.2106], ["Si", 0.6223, 0.375, 0.2106], ["Ge", 0.8778, 0.125, 0.2106], ["Si", 0.6223, 0.875, 0.2106], ["Ge", 0.8778, 0.625, 0.2106], ["Si", 0.0027, 0.25, 0.1685], ["Ge", 0.2472, 0.0, 0.1685], ["Si", 0.0027, 0.75, 0.1685], ["Ge", 0.2472, 0.5, 0.1685], ["Si", 0.5027, 0.25, 0.1685], ["Ge", 0.7472, 0.0, 0.1685], ["Si", 0.5027, 0.75, 0.1685], ["Ge", 0.7472, 0.5, 0.1685], ["Si", 0.1223, 0.125, 0.1264], ["Ge", 0.3778, 0.375, 0.1264], ["Si", 0.1223, 0.625, 0.1264], ["Ge", 0.3778, 0.875, 0.1264], ["Si", 0.6223, 0.125, 0.1264], ["Ge", 0.8778, 0.375, 0.1264], ["Si", 0.6223, 0.625, 0.1264], ["Ge", 0.8778, 0.875, 0.1264], ["Si", 0.0024, 0.0006, 0.0848], ["Ge", 0.2496, 0.2499, 0.0835], ["Si", 0.9973, 0.5072, 0.0856], ["Ge", 0.2515, 0.7464, 0.0848], ["Si", 0.5017, 0.0061, 0.083], ["Ge", 0.7457, 0.2512, 0.0863], ["Si", 0.5053, 0.5006, 0.0828], ["Ge", 0.7472, 0.7495, 0.0813], ["Si", 0.119, 0.3819, 0.047], ["Ge", 0.3897, 0.1431, 0.0389], ["Si", 0.1255, 0.8747, 0.0454], ["Ge", 0.3858, 0.6299, 0.0406], ["Si", 0.6359, 0.3803, 0.043], ["Ge", 0.8773, 0.1301, 0.0462], ["Si", 0.6206, 0.88, 0.0405], ["Ge", 0.8831, 0.628, 0.0386], ["Si", 0.9876, 0.2689, 0.0065], ["Ge", 0.2645, 0.9922, 0.0049], ["Si", 0.0331, 0.7379, 0.9999], ["Ge", 0.2295, 0.5179, 0.0035], ["Si", 0.5419, 0.2505, 0.9956], ["Ge", 0.7401, 0.0249, 0.0012], ["Si", 0.4751, 0.784, 0.9978], ["Ge", 0.7769, 0.4803, 0.9937], ["O", 0.7946, 0.7965, 0.4706], ["O", 0.5643, 0.2629, 0.7148], ["O", 0.3572, 0.9511, 0.5224], ["O", 0.8501, 0.1519, 0.7418], ["O", 0.0715, 0.1842, 0.9792], ["B", 0.1381, 0.134, 0.9477], ["O", 0.932, 0.5364, 0.8083], ["O", 0.275, 0.0498, 0.7929], ["O", 0.0054, 0.9141, 0.7099], ["O", 0.2802, 0.3539, 0.893], ["B", 0.6841, 0.7058, 0.8417], ["O", 0.1056, 0.2996, 0.6238], ["O", 0.2388, 0.5927, 0.4993], ["B", 0.6299, 0.3843, 0.4793], ["Al", 0.0292, 0.9111, 0.7647], ["O", 0.3238, 0.1161, 0.6627], ["O", 0.7884, 0.6456, 0.6147], ["O", 0.84, 0.1886, 0.5269], ["O", 0.082, 0.1983, 0.8343], ["B", 0.7563, 0.1846, 0.7633], ["O", 0.6108, 0.956, 0.8245], ["Al", 0.4829, 0.663, 0.691], ["O", 0.2665, 0.435, 0.9596], ["O", 0.6234, 0.1318, 0.9886], ["B", 0.2896, 0.2086, 0.6866], ["Al", 0.7578, 0.2113, 0.5706], ["O", 0.7116, 0.2591, 0.9154], ["O", 0.9078, 0.4374, 0.5289], ["O", 0.1694, 0.8234, 0.776], ["B", 0.8888, 0.4213, 0.5695], ["B", 0.9698, 0.8803, 0.8488], ["B", 0.4636, 0.8832, 0.7326], ["O", 0.5445, 0.654, 0.6445], ["B", 0.6418, 0.0698, 0.8133], ["B", 0.2073, 0.5716, 0.5383], ["O", 0.0912, 0.0679, 0.7552], ["B", 0.5648, 0.5254, 0.8642], ["O", 0.0142, 0.1198, 0.6014], ["O", 0.1531, 0.6564, 0.4355], ["O", 0.1672, 0.6763, 0.5621], ["O", 0.2214, 0.9119, 0.7052], ["B", 0.0676, 0.3928, 0.7323], ["O", 0.0609, 0.286, 0.7535], ["B", 0.8982, 0.1025, 0.5076], ["B", 0.109, 0.7738, 0.54], ["B", 0.3687, 0.9179, 0.4826], ["B", 0.0472, 0.1891, 0.6328], ["O", 0.722, 0.2962, 0.7768], ["Al", 0.9201, 0.0101, 0.5821], ["O", 0.033, 0.7588, 0.8427], ["O", 0.4397, 0.5669, 0.8589], ["O", 0.2834, 0.9729, 0.5897], ["Al", 0.9947, 0.1609, 0.7232], ["O", 0.7578, 0.4568, 0.7115], ["Al", 0.9186, 0.6898, 0.8093], ["O", 0.2127, 0.5534, 0.902], ["O", 0.5523, 0.4298, 0.7806], ["O", 0.6067, 0.2365, 0.5662], ["O", 0.6205, 0.7855, 0.8696], ["O", 0.6431, 0.0235, 0.6928], ["O", 0.2145, 0.0409, 0.957], ["O", 0.9559, 0.7514, 0.7613], ["O", 0.1058, 0.8544, 0.6486], ["Al", 0.751, 0.1361, 0.8874], ["O", 0.9381, 0.8687, 0.6029], ["O", 0.195, 0.475, 0.5615], ["O", 0.3926, 0.8081, 0.7524], ["B", 0.8713, 0.4924, 0.7104], ["O", 0.2738, 0.1859, 0.7274], ["B", 0.3677, 0.2048, 0.8206], ["B", 0.2887, 0.0155, 0.8329], ["B", 0.9005, 0.6184, 0.6109], ["O", 0.076, 0.492, 0.4682], ["O", 0.6351, 0.8248, 0.5758], ["B", 0.9646, 0.2286, 0.8486], ["Al", 0.1963, 0.5607, 0.6941], ["O", 0.262, 0.9089, 0.8492], ["O", 0.9908, 0.8166, 0.9631], ["O", 0.9126, 0.9866, 0.5264], ["O", 0.3202, 0.6594, 0.6973], ["Al", 0.6528, 0.7277, 0.6166], ["O", 0.5249, 0.7303, 0.9567], ["B", 0.1841, 0.3642, 0.6455], ["B", 0.1807, 0.5516, 0.8628], ["O", 0.1725, 0.4948, 0.645], ["O", 0.0048, 0.7473, 0.5221], ["O", 0.5253, 0.441, 0.4658], ["B", 0.1588, 0.5822, 0.4677], ["B", 0.1038, 0.8996, 0.6869], ["Al", 0.9249, 0.8514, 0.4927], ["O", 0.3962, 0.5824, 0.7869], ["B", 0.6418, 0.9144, 0.8633], ["O", 0.1303, 0.6352, 0.9874], ["O", 0.1559, 0.1001, 0.434], ["O", 0.5466, 0.8316, 0.7053], ["O", 0.6881, 0.9851, 0.8913], ["Al", 0.362, 0.0862, 0.6125], ["O", 0.7828, 0.7491, 0.824], ["Al", 0.8693, 0.8624, 0.9325], ["B", 0.9868, 0.6828, 0.7279], ["O", 0.3686, 0.8786, 0.9891], ["Al", 0.1851, 0.788, 0.8273], ["O", 0.0152, 0.9076, 0.4535], ["O", 0.9294, 0.3466, 0.8402], ["Al", 0.5633, 0.1141, 0.7255], ["B", 0.6271, 0.9108, 0.6819], ["B", 0.8308, 0.4265, 0.497], ["B", 0.27, 0.9344, 0.5515], ["Al", 0.5994, 0.3064, 0.816], ["B", 0.3719, 0.591, 0.8272], ["Al", 0.6342, 0.6946, 0.9218], ["O", 0.4607, 0.9715, 0.4614], ["O", 0.1667, 0.4607, 0.733], ["O", 0.8958, 0.1511, 0.8676], ["O", 0.3298, 0.1199, 0.8546], ["O", 0.1059, 0.6836, 0.714], ["O", 0.6648, 0.091, 0.7712], ["B", 0.9852, 0.452, 0.8313], ["B", 0.489, 0.5263, 0.7664], ["Al", 0.2739, 0.031, 0.7387], ["O", 0.8171, 0.9955, 0.9569], ["B", 0.5134, 0.182, 0.5831], ["O", 0.5741, 0.3923, 0.8607], ["B", 0.2537, 0.444, 0.9186], ["O", 0.8702, 0.4104, 0.4569], ["B", 0.0141, 0.809, 0.6258], ["O", 0.1282, 0.1754, 0.9105], ["O", 0.2678, 0.3246, 0.6721], ["O", 0.9674, 0.4124, 0.7084], ["Al", 0.2488, 0.769, 0.7321], ["O", 0.6746, 0.8677, 0.6474], ["O", 0.0313, 0.1619, 0.6729], ["O", 0.8934, 0.3638, 0.9878], ["O", 0.7717, 0.062, 0.593], ["O", 0.4422, 0.0064, 0.7344], ["O", 0.9007, 0.614, 0.7107], ["O", 0.2958, 0.8336, 0.4658], ["O", 0.6603, 0.2725, 0.4668], ["O", 0.2738, 0.2806, 0.8131], ["O", 0.8299, 0.3392, 0.5901], ["O", 0.2477, 0.6355, 0.8358], ["O", 0.5125, 0.3309, 0.9565], ["Al", 0.1588, 0.1958, 0.7851], ["O", 0.5263, 0.0635, 0.6044], ["O", 0.6697, 0.1626, 0.8388], ["O", 0.9281, 0.9025, 0.885], ["Al", 0.6492, 0.9608, 0.6001], ["O", 0.9686, 0.9419, 0.8133], ["O", 0.6457, 0.5914, 0.8383], ["Al", 0.1103, 0.5561, 0.5982], ["O", 0.6346, 0.6275, 0.4363], ["O", 0.9496, 0.1255, 0.4711], ["Al", 0.2062, 0.2341, 0.87], ["O", 0.4767, 0.2067, 0.8054], ["O", 0.1606, 0.8828, 0.5404], ["O", 0.7734, 0.7404, 0.934], ["O", 0.398, 0.217, 0.5857], ["O", 0.6366, 0.0884, 0.423], ["Al", 0.6393, 0.3854, 0.7348], ["O", 0.1004, 0.4746, 0.847], ["O", 0.6025, 0.5399, 0.9078], ["O", 0.0075, 0.6794, 0.6247], ["O", 0.9518, 0.5137, 0.5931], ["O", 0.7103, 0.4438, 0.5038], ["Al", 0.6074, 0.3708, 0.9153], ["O", 0.5246, 0.5565, 0.7281]]}, "structure_after_r2scan": {"lattice_angstrom": [[11.106, 0.0, 0.0], [0.0, 11.106, 0.0], [0.0, 0.0, 32.953]], "sites_fractional": [["Si", 0.0052, 0.0458, 0.4342], ["Ge", 0.2313, 0.2249, 0.4301], ["Si", 0.9718, 0.4672, 0.4273], ["Ge", 0.2569, 0.766, 0.4184], ["Si", 0.5156, 0.0117, 0.417], ["Ge", 0.7046, 0.2279, 0.4164], ["Si", 0.5305, 0.5203, 0.4196], ["Ge", 0.7304, 0.7414, 0.4212], ["Si", 0.1088, 0.3573, 0.3836], ["Ge", 0.3794, 0.1373, 0.3808], ["Si", 0.1373, 0.8819, 0.3735], ["Ge", 0.3787, 0.6206, 0.38], ["Si", 0.6189, 0.3817, 0.3734], ["Ge", 0.8786, 0.122, 0.3806], ["Si", 0.613, 0.867, 0.3773], ["Ge", 0.8854, 0.6261, 0.3847], ["Si", 0.9977, 0.2467, 0.3367], ["Ge", 0.2571, 0.0131, 0.3359], ["Si", 0.0033, 0.7506, 0.3387], ["Ge", 0.2368, 0.4927, 0.3408], ["Si", 0.5005, 0.2506, 0.3353], ["Ge", 0.7446, 0.9963, 0.3382], ["Si", 0.4986, 0.7429, 0.3357], ["Ge", 0.756, 0.5068, 0.3374], ["Si", 0.1223, 0.125, 0.2949], ["Ge", 0.3778, 0.375, 0.2949], ["Si", 0.1223, 0.625, 0.2949], ["Ge", 0.3778, 0.875, 0.2949], ["Si", 0.6223, 0.125, 0.2949], ["Ge", 0.8778, 0.375, 0.2949], ["Si", 0.6223, 0.625, 0.2949], ["Ge", 0.8778, 0.875, 0.2949], ["Si", 0.0027, 0.0, 0.2528], ["Ge", 0.2472, 0.25, 0.2528], ["Si", 0.0027, 0.5, 0.2528], ["Ge", 0.2472, 0.75, 0.2528], ["Si", 0.5027, 0.0, 0.2528], ["Ge", 0.7472, 0.25, 0.2528], ["Si", 0.5027, 0.5, 0.2528], ["Ge", 0.7472, 0.75, 0.2528], ["Si", 0.1223, 0.375, 0.2106], ["Ge", 0.3778, 0.125, 0.2106], ["Si", 0.1223, 0.875, 0.2106], ["Ge", 0.3778, 0.625, 0.2106], ["Si", 0.6223, 0.375, 0.2106], ["Ge", 0.8778, 0.125, 0.2106], ["Si", 0.6223, 0.875, 0.2106], ["Ge", 0.8778, 0.625, 0.2106], ["Si", 0.0027, 0.25, 0.1685], ["Ge", 0.2472, 0.0, 0.1685], ["Si", 0.0027, 0.75, 0.1685], ["Ge", 0.2472, 0.5, 0.1685], ["Si", 0.5027, 0.25, 0.1685], ["Ge", 0.7472, 0.0, 0.1685], ["Si", 0.5027, 0.75, 0.1685], ["Ge", 0.7472, 0.5, 0.1685], ["Si", 0.1223, 0.125, 0.1264], ["Ge", 0.3778, 0.375, 0.1264], ["Si", 0.1223, 0.625, 0.1264], ["Ge", 0.3778, 0.875, 0.1264], ["Si", 0.6223, 0.125, 0.1264], ["Ge", 0.8778, 0.375, 0.1264], ["Si", 0.6223, 0.625, 0.1264], ["Ge", 0.8778, 0.875, 0.1264], ["Si", 0.0029, 0.9984, 0.0846], ["Ge", 0.2496, 0.2499, 0.0838], ["Si", 0.9995, 0.5041, 0.0856], ["Ge", 0.2526, 0.7428, 0.0847], ["Si", 0.5009, 0.0065, 0.0833], ["Ge", 0.7509, 0.2458, 0.0859], ["Si", 0.503, 0.5014, 0.0832], ["Ge", 0.7439, 0.7521, 0.0828], ["Si", 0.1186, 0.3778, 0.046], ["Ge", 0.3869, 0.1409, 0.0383], ["Si", 0.1256, 0.8703, 0.0452], ["Ge", 0.3839, 0.625, 0.0384], ["Si", 0.6233, 0.369, 0.0437], ["Ge", 0.8775, 0.1219, 0.0433], ["Si", 0.6163, 0.8785, 0.041], ["Ge", 0.8893, 0.6406, 0.0404], ["Si", 0.9872, 0.2657, 0.0063], ["Ge", 0.2652, 0.986, 0.0068], ["Si", 0.0399, 0.7377, 0.9975], ["Ge", 0.2271, 0.5114, 0.0023], ["Si", 0.5373, 0.2413, 0.9941], ["Ge", 0.7332, 0.0168, 0.0006], ["Si", 0.4734, 0.7823, 0.9984], ["Ge", 0.7908, 0.4665, 0.0135], ["O", 0.7685, 0.7965, 0.4693], ["O", 0.5198, 0.2606, 0.7116], ["O", 0.3391, 0.962, 0.5196], ["O", 0.8178, 0.1371, 0.7403], ["O", 0.0643, 0.1955, 0.9728], ["B", 0.1194, 0.1137, 0.9471], ["O", 0.9029, 0.5341, 0.8036], ["O", 0.2572, 0.0371, 0.7866], ["O", 0.9654, 0.9183, 0.7082], ["O", 0.235, 0.3297, 0.8932], ["B", 0.6563, 0.7052, 0.8393], ["O", 0.0549, 0.2943, 0.6209], ["O", 0.213, 0.595, 0.5023], ["B", 0.6054, 0.3841, 0.4747], ["Al", 0.9999, 0.9043, 0.7623], ["O", 0.2793, 0.1251, 0.6554], ["O", 0.7335, 0.6452, 0.6094], ["O", 0.8126, 0.1881, 0.5194], ["O", 0.0664, 0.1981, 0.8298], ["B", 0.7223, 0.1777, 0.7592], ["O", 0.5814, 0.9548, 0.8223], ["Al", 0.4381, 0.6576, 0.6902], ["O", 0.2565, 0.4244, 0.9577], ["O", 0.6245, 0.1288, 0.9847], ["B", 0.244, 0.2094, 0.6819], ["Al", 0.7139, 0.2094, 0.5592], ["O", 0.7025, 0.259, 0.909], ["O", 0.8805, 0.4375, 0.5249], ["O", 0.1408, 0.8124, 0.7715], ["B", 0.845, 0.4203, 0.564], ["B", 0.9466, 0.8763, 0.8463], ["B", 0.4337, 0.8796, 0.7245], ["O", 0.4949, 0.6604, 0.643], ["B", 0.612, 0.0675, 0.8095], ["B", 0.1704, 0.5705, 0.5397], ["O", 0.0669, 0.0595, 0.7529], ["B", 0.5418, 0.5219, 0.8632], ["O", 0.9625, 0.1154, 0.5994], ["O", 0.1507, 0.6569, 0.4356], ["O", 0.1275, 0.6768, 0.5632], ["O", 0.1802, 0.9068, 0.6992], ["B", 0.0137, 0.3851, 0.7315], ["O", 0.0267, 0.2738, 0.7492], ["B", 0.8854, 0.1068, 0.5034], ["B", 0.0827, 0.7722, 0.5367], ["B", 0.3657, 0.9216, 0.481], ["B", 0.0009, 0.182, 0.6305], ["O", 0.6885, 0.2918, 0.7703], ["Al", 0.8737, 0.009, 0.5765], ["O", 0.0061, 0.7534, 0.8387], ["O", 0.4139, 0.558, 0.8597], ["O", 0.2423, 0.9775, 0.584], ["Al", 0.962, 0.1435, 0.7213], ["O", 0.7052, 0.4654, 0.7072], ["Al", 0.8888, 0.6869, 0.8065], ["O", 0.1903, 0.5364, 0.9005], ["O", 0.5199, 0.4255, 0.779], ["O", 0.5624, 0.2314, 0.5538], ["O", 0.5987, 0.7855, 0.868], ["O", 0.6083, 0.0298, 0.686], ["O", 0.2003, 0.0311, 0.9604], ["O", 0.9216, 0.7478, 0.7577], ["O", 0.0506, 0.8565, 0.6446], ["Al", 0.7359, 0.1338, 0.8816], ["O", 0.8865, 0.8675, 0.5975], ["O", 0.1457, 0.4738, 0.5616], ["O", 0.3623, 0.7954, 0.74], ["B", 0.8221, 0.4885, 0.7093], ["O", 0.2369, 0.1794, 0.7225], ["B", 0.341, 0.2065, 0.8161], ["B", 0.2619, 0.0091, 0.8266], ["B", 0.8455, 0.6171, 0.6074], ["O", 0.0556, 0.4988, 0.467], ["O", 0.5736, 0.8226, 0.5708], ["B", 0.9455, 0.2252, 0.8416], ["Al", 0.1473, 0.553, 0.6915], ["O", 0.2362, 0.9029, 0.8436], ["O", 0.9871, 0.8036, 0.9593], ["O", 0.891, 0.9891, 0.5217], ["O", 0.2751, 0.6445, 0.6931], ["Al", 0.5987, 0.7293, 0.612], ["O", 0.5267, 0.7292, 0.9573], ["B", 0.1284, 0.3623, 0.6433], ["B", 0.1523, 0.5444, 0.8622], ["O", 0.1112, 0.4913, 0.643], ["O", 0.9782, 0.75, 0.5186], ["O", 0.5025, 0.4417, 0.4607], ["B", 0.1424, 0.5845, 0.4681], ["B", 0.0586, 0.8989, 0.683], ["Al", 0.9009, 0.8535, 0.4881], ["O", 0.3713, 0.5849, 0.788], ["B", 0.6192, 0.9144, 0.8608], ["O", 0.1296, 0.6291, 0.9851], ["O", 0.1443, 0.0763, 0.4252], ["O", 0.5278, 0.8347, 0.7014], ["O", 0.6699, 0.9863, 0.8874], ["Al", 0.3202, 0.0937, 0.6057], ["O", 0.7522, 0.7467, 0.8195], ["Al", 0.8617, 0.8474, 0.9307], ["B", 0.9484, 0.6786, 0.7244], ["O", 0.3686, 0.8772, 0.9871], ["Al", 0.1588, 0.7798, 0.8235], ["O", 0.9837, 0.9081, 0.447], ["O", 0.9068, 0.34, 0.8313], ["Al", 0.5252, 0.1112, 0.7205], ["B", 0.5956, 0.9156, 0.6758], ["B", 0.8087, 0.4289, 0.4912], ["B", 0.2461, 0.9357, 0.5457], ["Al", 0.5775, 0.3031, 0.8137], ["B", 0.3463, 0.5871, 0.8284], ["Al", 0.6242, 0.6895, 0.92], ["O", 0.457, 0.9788, 0.461], ["O", 0.1048, 0.4637, 0.7316], ["O", 0.8795, 0.1465, 0.8609], ["O", 0.2938, 0.1182, 0.8482], ["O", 0.0639, 0.6853, 0.7077], ["O", 0.6259, 0.087, 0.7664], ["B", 0.9578, 0.4504, 0.8265], ["B", 0.4554, 0.5226, 0.7658], ["Al", 0.237, 0.0234, 0.7335], ["O", 0.8022, 0.9731, 0.9561], ["B", 0.4699, 0.1843, 0.5735], ["O", 0.5545, 0.3891, 0.8584], ["B", 0.2266, 0.4269, 0.9179], ["O", 0.8522, 0.413, 0.4521], ["B", 0.9593, 0.8093, 0.6219], ["O", 0.097, 0.1202, 0.9073], ["O", 0.2125, 0.3269, 0.6705], ["O", 0.9055, 0.3965, 0.7116], ["Al", 0.21, 0.7631, 0.7253], ["O", 0.6348, 0.8731, 0.6399], ["O", 0.9942, 0.153, 0.6707], ["O", 0.8881, 0.3633, 0.9882], ["O", 0.7232, 0.0593, 0.5819], ["O", 0.405, 0.001, 0.7264], ["O", 0.8645, 0.6061, 0.7078], ["O", 0.3041, 0.8273, 0.4652], ["O", 0.634, 0.2708, 0.4633], ["O", 0.2593, 0.2804, 0.8001], ["O", 0.7788, 0.3376, 0.5816], ["O", 0.222, 0.6299, 0.8361], ["O", 0.5079, 0.3236, 0.955], ["Al", 0.1388, 0.1975, 0.7789], ["O", 0.4828, 0.0689, 0.5973], ["O", 0.6566, 0.1591, 0.8328], ["O", 0.9103, 0.8985, 0.8829], ["Al", 0.6003, 0.9611, 0.5918], ["O", 0.9419, 0.9371, 0.8105], ["O", 0.6158, 0.5912, 0.8359], ["Al", 0.0567, 0.5585, 0.5961], ["O", 0.6247, 0.6231, 0.4324], ["O", 0.9571, 0.132, 0.4713], ["Al", 0.1711, 0.2033, 0.8728], ["O", 0.457, 0.1992, 0.8079], ["O", 0.1482, 0.8714, 0.5315], ["O", 0.7703, 0.7218, 0.9261], ["O", 0.3557, 0.222, 0.5774], ["O", 0.6432, 0.0802, 0.4232], ["Al", 0.596, 0.3821, 0.7313], ["O", 0.0661, 0.4771, 0.8456], ["O", 0.5859, 0.5354, 0.9058], ["O", 0.9512, 0.68, 0.6218], ["O", 0.8991, 0.5126, 0.5904], ["O", 0.6882, 0.4455, 0.4977], ["Al", 0.5941, 0.3655, 0.9126], ["O", 0.4797, 0.548, 0.7261]]}, "definitions": "The barrier for holes is the channel's valence edge less the insulator's, and that for electrons is the insulator's conduction edge less the channel's. By our own rule, the glass's valence edge passes over one filled level for every 20 anions, which in oxides usually puts it 0.2 to 0.7 eV under the highest, and with nitrogen can put it further. Its conduction edge passes over up to as many empty levels that are spread over fewer than ten atoms.", "run_times": ["r²SCAN and HSE06 on the channel's crystal in our DFT code (8 atoms): 40 s on 16 vCPUs (AMD EPYC).", "melt, quench and vibrations of the glass with PET-MAD, 6 runs (125 atoms): 2,730 to 4,845 s each on 4 vCPUs (AMD EPYC).", "r²SCAN relaxation of the glass in our DFT code, 6 runs (125 atoms): 120 to 436 s each on 16 vCPUs (AMD EPYC, Intel Xeon).", "levels of the glass in our DFT code, once with HSE06 and twice with dielectric-dependent PBE0, 6 runs (125 atoms): 251 to 324 s each on 16 vCPUs (AMD EPYC, Intel Xeon).", "melt and quench of the insulator on the channel with PET-MAD, 10 runs (254 atoms): 1,006 to 1,495 s each on 16 vCPUs (AMD EPYC).", "r²SCAN relaxation of the stack in our DFT code, 10 runs (254 atoms): 217 to 470 s each on 16 vCPUs (AMD EPYC, Intel Xeon)."]}